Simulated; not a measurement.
{"formula": "Hf3Co8Ga", "space_group": "R3m", "property": "electric field gradients and quadrupole couplings", "method": {"name": "r²SCAN", "program": "dft", "known_error": "In our tests on 74 crystals, none a known magnet or with a U, 83 quadrupole couplings lay typically 10% from the measured ones, but small ones can be far off, and in four salts with nearly degenerate d orbitals Fe's Mössbauer splittings were mostly 1.6 to 3 times too large."}, "notes": ["The gradients are for atoms at rest. Vzz is the tensor's principal value of largest size. A coupling is the size of eQVzz/h, for the isotope's tabulated quadrupole moment Q (Stone, IAEA, INDC(NDS)-0833, 2021). A site's number counts its element's sites in the structure's order.", "Spin–orbit coupling is left out, which can move the gradients at and beside Hf. In our tests it moved some heavy elements' by next to nothing, and Bi's in Bi₂Se₃ by over half.", "The gradients are those of the magnetic state, whose order, uneven filling of the orbitals or slight distortion can give a site a gradient or an asymmetry that the structure's symmetry forbids. Where it makes a site's atoms differ, the largest is given. An NQR line leaves out the hyperfine field of that order, which would split it.", "The remaining notes are on the crystal's structure and ground state.", "r²SCAN puts the magnetic metals Cr, Fe and Co too low in energy beside many of their compounds, so one that has been made can seem unstable, most of all where that element is among its competing phases.", "r²SCAN can give a metal moments that are too large, or that the real one lacks, and can choose the wrong order."], "structure": {"cell": {"a": 4.826, "c": 23.633}, "sites": [["Hf", "3a", 0, 0, 0], ["Hf", "3a", 0, 0, 0.1274], ["Hf", "3a", 0, 0, 0.5096], ["Co", "3a", 0, 0, 0.3168], ["Co", "3a", 0, 0, 0.8166], ["Co", "9b", 0.1662, 0.8338, 0.3996], ["Co", "9b", 0.1659, 0.8341, 0.8997], ["Ga", "3a", 0, 0, 0.6327]], "relaxed_in": "r²SCAN", "starting_structure": "a calculated one from the Alexandria database"}, "values": {"sites": {"Hf1": {"Vzz_1e21_V_per_m2": -2.99, "asymmetry": 0.0, "isotope": "177Hf", "quadrupole_coupling_size_MHz": 244, "highest_NQR_line_MHz": 52.2}, "Hf2": {"Vzz_1e21_V_per_m2": -1.58, "asymmetry": 0.0, "isotope": "177Hf", "quadrupole_coupling_size_MHz": 129, "highest_NQR_line_MHz": 27.7}, "Hf3": {"Vzz_1e21_V_per_m2": 6.41, "asymmetry": 0.0, "isotope": "177Hf", "quadrupole_coupling_size_MHz": 522, "highest_NQR_line_MHz": 112}, "Co1": {"Vzz_1e21_V_per_m2": -5.59, "asymmetry": 0.0, "isotope": "59Co", "quadrupole_coupling_size_MHz": 56.7, "highest_NQR_line_MHz": 12.2}, "Co2": {"Vzz_1e21_V_per_m2": -4.53, "asymmetry": 0.0, "isotope": "59Co", "quadrupole_coupling_size_MHz": 46.0, "highest_NQR_line_MHz": 9.85}, "Co3": {"Vzz_1e21_V_per_m2": -5.11, "asymmetry": 0.71, "isotope": "59Co", "quadrupole_coupling_size_MHz": 51.9, "highest_NQR_line_MHz": 10.5}, "Co4": {"Vzz_1e21_V_per_m2": -6.18, "asymmetry": 0.33, "isotope": "59Co", "quadrupole_coupling_size_MHz": 62.7, "highest_NQR_line_MHz": 13.3}, "Ga": {"Vzz_1e21_V_per_m2": -0.47, "asymmetry": 0.0, "Vzz_axis": "along c (towards a neighbouring Hf)", "isotope": "69Ga", "quadrupole_coupling_size_MHz": 1.94, "highest_NQR_line_MHz": 0.969}}}, "ground_state": {"method": "r²SCAN", "program": "dft", "energy_above_hull_meV_per_atom": 58, "magnetic_order": "ferromagnetic"}, "notes_on_the_results": {"notes": ["By Löwdin's projections, Ga's p orbital along the axis of Vzz holds 0.92 electrons, and the two across it 0.92 each on average. These counts move charge from anions to cations, so they compare only between sites with like neighbours, and to about 0.03 electron. In our tests an imbalance of under 0.2 electron followed the gradient poorly.", "At Hf1, Hf2, Hf3, Co1, Co2, Co3 and Co4, a coarser mesh of k-points may change the gradient by up to a quarter, or by 0.04 × 10²¹ V/m² where it is small."]}, "run_times": {"this_property": ["r²SCAN single point with electric field gradients, 2 runs (12 atoms, spin-polarised): 68 s (500 k-points) and 2.2 min (1,323 k-points) on 16 vCPUs (AMD EPYC).", "r²SCAN single point (12 atoms, 784 k-points, spin-polarised): 1.8 min on 16 vCPUs (AMD EPYC).", "Together these used 83 vCPU-minutes."]}}